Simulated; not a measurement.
{"formula": "Ag2InGaTe4", "space_group": "I-4", "property": "lattice thermal conductivity", "of": {"temperature_K": 300}, "method": {"name": "the phonons' Boltzmann equation with three-phonon, four-phonon and isotope scattering, and wave-like tunnelling between branches, on forces from r²SCAN+rVV10", "program": "The DFT code, phono3py 4.13 and FourPhonon 1.3, with our own scripts for the force constants", "known_error": "In our test of r²SCAN near 300 K on 7 crystals with such strongly damped phonons, it was typically a factor of 1.4 from the measured value, and mostly too low."}, "notes": ["In and Ga are ordered here on sites with like surroundings, over which a real sample may mix them at random. The conductivity is the ordered model's. Scattering by disorder is left out, so the disordered alloy's may be several times lower, above all where it mixes unlike masses.", "The conductivity is a mean over directions, for the perfect lattice as it is at 0 K, whether or not that survives to this temperature.", "The force constants were fitted to the forces in 178 randomly displaced supercells, with Born charges found by perturbation theory with r²SCAN.", "The strongest bonds set the cubic forces' share, which says little of a loosely held atom.", "The carriers' medians are weighted by the heat that each mode carries, and that of the free path needn't be the product of the other two. These medians follow whichever modes still carry the heat, so more scattering can raise them.", "Branches are counted from the lowest at each wavevector.", "The phonons' mesh has 1,210 wavevectors, and a listed mode's share of the heat is that of all its equivalent wavevectors together. The modes nearest Γ also stand for the longer waves that the mesh misses, so their shares, and those of the lowest frequencies, depend on the mesh. The four-phonon rates are sampled at random, so the lifetime and share of a mode that is scattered mostly that way can be far off.", "Tunnelling between branches is in the conductivity, and is left out of the shares of the heat and of the medians.", "The grains' walls are taken to scatter every phonon. The values by axis within one grain have the bulk crystal's tunnelling.", "An element's sites are numbered in the order in which the structure lists them.", "Wavevectors q are in the reciprocal axes of the conventional cell.", "The values leave out spin–orbit coupling.", "The remaining notes are on the crystal's structure and ground state.", "r²SCAN+rVV10 puts Cu's and Ag's filled d levels too high, so such a compound's gap is typically 0.6 to 1.1 eV too narrow, and can close.", "With spin–orbit coupling a gap in r²SCAN+rVV10 is usually too narrow, so it needn't be nearer the real one than the gap without."], "caution": "Some of these results are doubtful; see the notes after them.", "structure": {"cell": {"a": 6.398, "c": 12.418}, "sites": [["Ag", "2a", 0, 0, 0], ["Ag", "2c", 0, 0.5, 0.25], ["In", "2b", 0, 0, 0.5], ["Ga", "2d", 0, 0.5, 0.75], ["Te", "8g", 0.2373, 0.2573, 0.8697]], "relaxed_in": "r²SCAN+rVV10", "starting_structure": "a calculated one from the Materials Project"}, "values": {"conductivity_W_per_m_K": 1.5, "conductivity_by_axis_W_per_m_K": {"a": 1.5, "b": 1.5, "c": 1.4}, "isotopically_pure_conductivity_W_per_m_K": 1.5, "conductivity_in_100_nm_grains_W_per_m_K": 0.88, "conductivity_by_axis_within_one_100_nm_grain_W_per_m_K": {"a": 0.92, "b": 0.92, "c": 0.8}, "frequency_below_which_heat_is_carried_in_100_nm_grains_cm-1": {"50%": 30, "90%": 75}, "percent_of_heat_by_the_lowest_three_branches_in_100_nm_grains": 52, "lattice_thermal_diffusivity_mm2_per_s": 1.2, "isochoric_heat_capacity_MJ_per_m3_K": 1.27, "heat_carriers": {"median_free_path_nm": 70, "median_speed_km_per_s": 1.5, "median_lifetime_ps": 52, "percent_of_heat_capacity_that_carries_half_the_heat": 0.46}, "frequency_below_which_heat_is_carried_cm-1": {"50%": 18, "90%": 63}, "percent_of_heat_by_frequency_cm-1": {"0 to 10": 18, "10 to 20": 37, "20 to 30": 14, "30 to 40": 9, "40 to 50": 7, "50 to 60": 3, "60 to 70": 3, "70 to 80": 3, "over 80": 5}, "percent_of_heat_by_branch": {"1": 33, "2": 24, "3": 13, "4": 2, "5": 8, "6": 4, "7 to 24": 15}, "modes_that_carry_the_most_heat": [{"branch": 1, "at": "q = (1/11, 0, 0)", "equivalent_wavevectors": 4, "frequency_cm-1": 8, "speed_km_per_s": 1.8, "lifetime_ps": 250, "percent_of_heat": 5.5}, {"branch": 3, "at": "q = (0, 0, 1/5)", "equivalent_wavevectors": 2, "frequency_cm-1": 17, "speed_km_per_s": 3.1, "lifetime_ps": 140, "percent_of_heat": 5.3}, {"branch": 3, "at": "q = (1/11, 0, 0)", "equivalent_wavevectors": 4, "frequency_cm-1": 15, "speed_km_per_s": 3.1, "lifetime_ps": 64, "percent_of_heat": 4.2}, {"branch": 2, "at": "q = (1/11, 0, 0)", "equivalent_wavevectors": 4, "frequency_cm-1": 9, "speed_km_per_s": 1.7, "lifetime_ps": 210, "percent_of_heat": 4.0}, {"branch": 2, "at": "q = (1/11, 0, 1/5)", "equivalent_wavevectors": 8, "frequency_cm-1": 14, "speed_km_per_s": 1.8, "lifetime_ps": 94, "percent_of_heat": 3.7}, {"branch": 1, "at": "q = (1/11, 0, 1/5)", "equivalent_wavevectors": 8, "frequency_cm-1": 9, "speed_km_per_s": 1.2, "lifetime_ps": 200, "percent_of_heat": 3.6}, {"branch": 1, "at": "q = (1/11, 1/11, 1/5)", "equivalent_wavevectors": 8, "frequency_cm-1": 12, "speed_km_per_s": 1.3, "lifetime_ps": 120, "percent_of_heat": 2.3}, {"branch": 2, "at": "q = (1/11, 1/11, 1/5)", "equivalent_wavevectors": 8, "frequency_cm-1": 12, "speed_km_per_s": 1.4, "lifetime_ps": 100, "percent_of_heat": 2.2}], "heat_capacity_weighted_anharmonic_linewidth_percent_of_frequency": 4.3, "cubic_forces_at_classical_thermal_displacements_percent_of_harmonic": 23, "four_phonon_percent_of_heat_carrying_phonons_scattering": 27, "tunnelling_percent_of_conductivity": 6}, "ground_state": {"method": "r²SCAN+rVV10", "program": "dft", "energy_above_hull_meV_per_atom": 2, "magnetic_order": "none"}, "notes_on_the_results": {"notes": ["The conductivity would be 44% higher without four-phonon scattering, and 1% lower in the relaxation-time approximation.", "Our own correction for the longest sound waves, which phono3py's mesh samples poorly, gives 15% of the conductivity.", "Tunnelling isn't calculated again for the mean values without four-phonon scattering, with one isotope of each element and in grains, but is held at 0.08 W/(m K).", "By the fitted force constants, the lowest optical mode at Γ is 26 cm⁻¹, moving the atoms mostly perpendicular to c, with 52% of its kinetic energy on Ag (28% on Ag2 and 24% on Ag1) and 41% on Te; and the lowest mode of the waves that double the cell, at the zone-boundary point q = (0, 0, 1), is 25 cm⁻¹, with 58% of its kinetic energy on Ag (31% on Ag2 and 27% on Ag1) and 42% on Te. Under 40 cm⁻¹ the fit can be off by tens of cm⁻¹, and can hide a weak instability.", "At 300 K its phonons are strongly damped. Heat then also shifts their frequencies, which is left out, and can change the value by a third or more.", "A separate calculation of its harmonic spectrum, by frozen waves, found no imaginary mode at its own wavevectors."]}, "run_times": {"this_property": ["Drawing of randomly displaced supercells: 1 s on 4 vCPUs (Intel Xeon).", "r²SCAN+rVV10 single point, 162 runs: from 10 s (32 atoms, 2×2×2 k-mesh) to 38 s (40 atoms, 16 k-points) on 16 vCPUs (AMD EPYC), summing to 45 min.", "r²SCAN+rVV10 single point, 20 runs (24 atoms, 9 k-points): 26 to 33 s each on 4 vCPUs (AMD EPYC), summing to 9.6 min.", "r²SCAN DFPT permittivity and Born charges with their ground state (8 atoms, 144 k-points, further k-points of its own for the field's response): 73 s on 16 vCPUs (AMD EPYC).", "phono3py and FourPhonon, phonon Boltzmann transport with three-phonon scattering and randomly sampled four-phonon processes, after a fit of force constants to given forces (8 atoms, 1,210 three-phonon q-points): 2.3 min on 16 vCPUs (Intel Xeon).", "Together these used 13 vCPU-hours."]}}